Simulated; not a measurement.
{"formula": "Na3CeSb2S6", "space_group": "C2/m", "property": "orbital make-up of the electronic states", "method": {"name": "r²SCAN, with Löwdin's projections of the states", "program": "our DFT code", "known_error": "In our tests on 61 crystals, our DFT code and VASP agreed within 0.05 eV on a centre and 1 point on a share nine times in ten, but another choice of orbitals often changes a share by 10 to 60% of itself, and typically moves a centre by 0.1 eV, or by 0.3 for an early metal's d and 0.7 for a metal's p."}, "notes": ["Our DFT code projects the states on free atoms' orbitals, made orthogonal by Löwdin's method, and our own script averages over energy, so counts and shares are approximate.", "A shell's centre is the mean energy of the middle 80% of its filled states, over all its element's atoms, and its marks are the means around their 10% and 90% points. Its count includes its share of the bonds, so a formally empty shell has one too.", "Energies are from the valence-band top, and states are counted down to −12 eV, or −17 for Ce 5d, Sb 5s, Sb 5p and S 3p. A shell may have gaps between its marks, so its centre is a mean and needn't be a level. Weight in a distant band can pull a mark far out, and the centre too.", "The shares of the highest filled and the lowest empty state are means over any states that are degenerate with them. Those within 0.3 eV can differ, since a flatter band nearby can outweigh that state.", "The rest of the states lies in shells that aren't named, such as most elements' outer s, or in no orbital, as between the atoms. Most metals' empty p shells aren't projected on, so their neighbours' counts and shares take in part of that weight.", "The d shell of Ce is wide enough to take in part of the neighbours' states, so its weight in the filled states can be too high.", "These states are calculated without spin–orbit coupling, which would split Ce 4f and Sb 5p.", "The remaining notes are on the crystal's structure and ground state.", "r²SCAN leaves the 4f electron of trivalent Ce at the Fermi level, which can make an insulator a metal. A partly filled 4f shell has several states in r²SCAN, and a calculation can end in one that is up to 0.1 eV per atom above the lowest.", "r²SCAN can choose the wrong magnetic order, or give one to a crystal that really has none."], "caution": "The crystal's structure or ground state is in some doubt; see the notes after the results.", "structure": {"cell": {"a": 7, "b": 12.13, "c": 7.047, "beta": 109.31}, "sites": [["Na", "2a", 0, 0, 0], ["Na", "4g", 0, 0.3311, 0], ["Ce", "2d", 0, 0.5, 0.5], ["Sb", "4h", 0, 0.1668, 0.5], ["S", "4i", 0.2361, 0, 0.7344], ["S", "8j", 0.2482, 0.3289, 0.7323]], "relaxed_in": "r²SCAN", "starting_structure": "a calculated one from the Alexandria database"}, "values": {"filled_shells": {"Ce 5d": {"electrons_per_atom": 1.8, "centre_eV": null, "lower_mark_eV": null, "upper_mark_eV": -1.8}, "Ce 4f": {"electrons_per_atom": 1.2, "centre_eV": -0.29, "lower_mark_eV": -2.7, "upper_mark_eV": 0.0}, "Sb 5s": {"electrons_per_atom": 1.9, "centre_eV": -8.81, "lower_mark_eV": -13.7, "upper_mark_eV": -1.5}, "Sb 5p": {"electrons_per_atom": 2.2, "centre_eV": null, "lower_mark_eV": null, "upper_mark_eV": -3.9}, "S 3p": {"electrons_per_atom": 4.8, "centre_eV": -3.42, "lower_mark_eV": -5.5, "upper_mark_eV": -2.0}}, "shares_within_0.3_eV_of_the_valence_band_top_percent": {"Ce 4f": 99}, "shares_within_0.3_eV_of_the_conduction_band_bottom_percent": {"Ce 4f": 74, "Sb 5p": 12, "S 3p": 8, "the rest": 6}, "shares_of_the_highest_filled_state_percent": {"Ce 4f": 100}, "shares_of_the_lowest_empty_state_percent": {"Sb 5p": 40, "Ce 4f": 30, "S 3p": 18, "the rest": 12}, "other_spins_edge_below_the_valence_band_top_eV": 1.1, "other_spins_edge_above_the_conduction_band_bottom_eV": 0.05, "top_and_bottom_have_opposite_spins": false}, "ground_state": {"method": "r²SCAN", "program": "our DFT code", "energy_above_hull_meV_per_atom": 39, "magnetic_order": "ferromagnetic", "kind_of_order_is_decided_in_this_method": false}, "notes_on_the_results": {"notes": ["Part of Ce 5d lies far down, among the s bands, which pull its lower mark down to −13.5 eV, and can pull its centre too, which comes out at −4.95 eV, so neither is given as a value.", "Part of Sb 5p lies far down, among the s bands, which pull its lower mark down to −12.8 eV, and can pull its centre too, which comes out at −5.66 eV, so neither is given as a value.", "The remaining notes are on the crystal's structure and ground state.", "The magnetic order is undecided, since the lowest states are too close to rank with confidence.", "The magnetic order is in doubt, since the runs that ranked the orders may have filled the orbitals differently.", "Beside the open 4f shell of trivalent Ce, the gap in r²SCAN usually opens at the 4f levels, and one of this size was typically a third of HSE06's in our tests."]}, "run_times": {"this_property": ["Our DFT code, r²SCAN single point with density of states, 2 runs (12 atoms, 900-point k-mesh for the density of states, spin-polarised): 1.8 min (5×5×5 k-mesh) and 3.1 min (7×7×7 k-mesh) on 16 vCPUs (AMD EPYC)."]}}